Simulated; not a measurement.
{"formula": "NaCO2Cl", "space_group": "C2/m", "property": "relaxed structure and formation energy", "method": {"name": "r²SCAN", "program": "dft", "known_error": "On oxides and halides in our tests, it missed measured formation enthalpies by 0.07 eV per atom and volumes by 1% on average. Its competing phases and elements may have used any of our builds. Put on one zero, their energies agreed within 0.13 meV per atom in nine of ten, but about one magnetic run in fifty ended in another state."}, "notes": ["A learned potential took the relaxation's first steps, and DFT finished it. No distortion of lower symmetry was looked for, except any that an order of spins or orbitals brings, so the crystal may be unstable against one.", "The hull is built from a list of measured and predicted phases of these elements, in the same method. Most of those were relaxed by a learned potential and then loosely by DFT, which in a few left the potential's cell as it was.", "The formation energy is relative to bcc Na, graphite, O₂ molecules and Cl₂ molecules.", "Our list of phases has no other structure of this formula, so none was compared.", "The gap in r²SCAN is typically 20 to 30% too narrow, by our tests."], "values": {"formation_energy_eV_per_atom": -1.619, "energy_above_hull_meV_per_atom": 39, "cohesive_energy_eV_per_atom": 4.75, "band_gap_eV": 5.27, "gap_is_direct": false, "least_direct_gap_eV": 5.3, "density_g_per_cm3": 1.85, "volume_Å3_per_atom": 18.41, "magnetic_order": "none", "dimensions_of_bonding": 3, "is_polar": false, "nearest_neighbours_Å": {"C–O": 1.16, "Na–O": 2.51, "Na–Cl": 2.72}, "neighbours": {"Na": "2 O at 2.51 Å and 4 Cl (2 at 2.72 and 2 at 2.76 Å) [NaO₂Cl₄ octahedron, angles 82 to 98°]", "C": "2 O at 1.16 Å (180° apart)", "O": "1 C at 1.16 Å and 1 Na at 2.51 Å", "Cl": "4 Na (2 at 2.72 and 2 at 2.76 Å)"}, "shortest_distances_of_other_pairs_Å": {"Na–Na": 3.87}, "lowest_mixture_of_other_formulas": [{"formula": "CO2", "space_group": "Pa-3", "share_of_atoms": 0.6, "formation_energy_eV_per_atom": -1.365, "structure_is_from": "the Materials Project"}, {"formula": "NaCl", "space_group": "Fm-3m", "share_of_atoms": 0.4, "formation_energy_eV_per_atom": -2.098, "structure_is_from": "the Materials Project"}], "energy_above_that_mixture_meV_per_atom": 39}, "structure": {"cell": {"a": 5.437, "b": 5.514, "c": 6.716, "beta": 113.91}, "sites": [["Na", "2a", 0, 0, 0], ["C", "2c", 0, 0, 0.5], ["O", "4i", 0.1358, 0, 0.4041], ["Cl", "2b", 0, 0.5, 0]], "relaxed_in": "r²SCAN", "before_relaxation": {"source": "a calculated one from the Alexandria database", "space_group": "C2/m", "cell": {"a": 5.496, "b": 5.584, "c": 7.002, "beta": 112.62}, "sites": [["Na", "2a", 0, 0, 0], ["C", "2c", 0, 0, 0.5], ["O", "4i", 0.1305, 0, 0.4008], ["Cl", "2b", 0, 0.5, 0]]}}, "notes_on_the_results": {"notes": ["Through its 2 O and 4 Cl, Na shares edges with 4 Na, and corners with 4 Na (Na–Cl–Na 180°). That count leaves out C.", "No moments survive from a start with parallel spins.", "The band gap is indirect, from the zone-boundary point k = (0.5, 0.5, 0) to Γ. The least direct gap lies at Γ. Here k is in the reciprocal axes of the conventional cell."]}, "run_times": {"relaxation_and_ground_state": ["The learned potential PET-MAD, first guess at the structure, which DFT may not use (5 atoms): 18 s on 4 vCPUs (AMD EPYC).", "r²SCAN single point, 2 runs (5 atoms): 10 s (96 k-points, spin-polarised) and 14 s (484 k-points) on 4 vCPUs (Intel Xeon).", "r²SCAN relaxation (5 atoms, 96 k-points, 7 steps): 7 s on 4 vCPUs (Intel Xeon).", "r²SCAN single point with band energies, 2 runs (5 atoms, 96 k-points): 7 s (bands at 18 k-points) and 10 s (bands at 165 k-points) on 4 vCPUs (Intel Xeon).", "Together these used 4.4 vCPU-minutes."]}}